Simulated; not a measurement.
{"subject": "Diffusion of one Ge adatom on bare InAs(110)", "series": ["Adatoms on bare InAs(110), in which the adatom changes", "Ge adatoms on bare faces of compounds and semiconductors, in which the substrate changes"], "substrate": "The cell has In₃₀As₃₀ and one adatom, in 12.90 × 12.16 Å at 90°, and is 24.6 Å high. The slab was cut from the bulk crystal, with 5 atomic layers and a bare, relaxed back. The lowest 2 are held. Its lattice constants are r²SCAN+rVV10's. The clean slab was relaxed in each semilocal method, also from one random shake, which found nothing lower by over 0.02 eV.", "method": {"r²SCAN+rVV10": "Plane-wave PAW in our DFT code, with a cutoff of 450 eV (the middle of a smooth one), 2 × 2 k-points shifted off Γ, Gaussian smearing of 0.01 eV extrapolated to zero, and a dipole correction. Spin is collinear, with a free moment. Each site and saddle is converged to 0.03 eV/Å on DFT's own forces, and each saddle's DFT curvature along its path is negative or nearly zero, unless a doubt says otherwise. Forces had an SCF tolerance of 1e-6 eV an atom, which is looser than the default. Each energy had the default, and the program's search for lower electronic states.", "rev-vdW-DF2": "Converged in the same way in the same cell, with a cutoff of 420 eV. Its points began at r²SCAN+rVV10's, and it had no search of its own for other sites or paths.", "PBEsol": "Converged in the same way in the same cell, with a cutoff of 420 eV. Its points began at r²SCAN+rVV10's, and it had no search of its own for other sites or paths.", "HSE06+D3(BJ)": "Single points on r²SCAN+rVV10's structures, at 420 eV, with the search for lower electronic states. D3 has its published weights, under which its coefficients can jump along a path, so the barriers are HSE06's without it. Only each route's highest saddle was repeated.", "search": "The learned potential PET-MAD-S v1.6.0, corrected to this case's 54 r²SCAN+rVV10 points, proposed the structures. From 16 unlike places it found 6 sites and traced 10 paths between sites. Exchange with the surface's atoms isn't covered. Every energy here is DFT's, but which sites a saddle joins, and the stability of each point in other directions, rest on that corrected potential. One more round let routes stop at minima beneath the surface that lie above the lowest site, and gave no clearly lower route on the corrected potential.", "left_out": "The energies have no zero-point or thermal part, and no spin–orbit coupling. The cell is neutral, and the surface has no defects but those named."}, "known_errors": ["Against 87 measured barriers on flat faces, mostly of metals, r²SCAN+rVV10's median error is 26% (0.08 eV), more often too high than too low, which misses our mark of 20%. Between cases that share an adatom or a substrate and differ by over 0.1 eV, it has the right order in 169 of 186 pairs, with a mean error of 47% of the mean difference. The measurements have errors too, and those of different laboratories sometimes differ severalfold. Only 9 of them aren't on metals (Ge(001), Si(001), TiO2(110), graphene), and there the median error is 31% (0.09 eV), or 26% in PBEsol.", "Against 26 measured adsorption energies of metal atoms, nearly all on metals, r²SCAN+rVV10's median error is 26% (0.53 eV; always guessing the measured median gives 15%), and it binds too strongly in 21. That misses our mark of 10%.", "A harder search from other starts, begun on another potential, was made for 19 random cases of this sort (4 slower ones, on the less symmetric faces above all, had not ended, and may do worse). It changed 1 of 18 barriers by over 0.03 eV (+0.12 eV), and 3 more had a value in only one of the searches. Rearranged structures are only met by chance, and it met one over 0.1 eV below the usual search's lowest in 4 of those cases. In one its lowest site was 0.1 eV (3%) lower.", "Thicker or wider slabs of this sort weren't tried with an adatom."], "meanings": "An adsorption energy is from the clean slab and the free atom, and is negative where the atom binds. A barrier for hopping is the highest saddle on the lowest route that was found from the adatom's lowest site to a copy of it, less that site's energy. A structure counts as rearranged, and not as a site, if an atom of the slab has left its place, or if the adatom lies over 2 Å below where it would touch the slab from above (by covalent radii).", "energies_eV": {"barrier for hopping, in the easiest direction": {"r²SCAN+rVV10": 0.477, "rev-vdW-DF2": 0.452, "PBEsol": 0.678, "HSE06": 0.493}, "barrier for hopping, in any other direction": {"r²SCAN+rVV10": 0.864, "rev-vdW-DF2": 0.731, "PBEsol": 0.833, "HSE06": 0.877}, "adsorption energy": {"r²SCAN+rVV10": -2.539, "rev-vdW-DF2": -2.626, "PBEsol": -2.916, "HSE06+D3(BJ)": -2.584}}, "agreement_between_methods": ["The barrier for hopping spans 0.226 eV among these 4 methods, or 43% of their mean size.", "The adsorption energy spans 0.377 eV among these 4 methods, or 14% of their mean size.", "They agree on the sign of each energy that more than one of them gives."], "second_code": "r²SCAN+rVV10 single points in VASP, on our DFT code's structures in that functional, at 600 eV and with its own PAW datasets, put the barrier for hopping in the easiest direction at 0.478 eV. That is +0.001 eV (+0%) from our DFT code's, and VASP's largest force on a free atom is 0.03 eV/Å.", "rates_per_second": {"about": "At 25, 100, 250 and 400 °C, for crossing one copy of that saddle from the site that its barrier counts from, by transition-state theory with no tunnelling or recrossing. Every method takes r²SCAN+rVV10's prefactors, which treat the adatom alone, on a held slab, as a quantum harmonic oscillator. The prefactors haven't been checked against measurements, and an error of 0.1 eV in a barrier changes a rate 49-fold at 25 °C and 5.6-fold at 400 °C.", "hopping, in the easiest direction": {"prefactor": "6.1e12, 6.0e12, 6.0e12, 5.9e12 (from vibrations of 3.4, 4.1 and 5.6 THz at the site, and 3.3 and 4.0 THz across the saddle)", "r²SCAN+rVV10": "5.3e4, 2.2e6, 1.5e8, 1.6e9", "rev-vdW-DF2": "1.4e5, 4.7e6, 2.6e8, 2.5e9", "PBEsol": "2.1e1, 4.2e3, 1.8e6, 5.0e7", "HSE06": "2.8e4, 1.3e6, 1.1e8, 1.2e9", "fastest_over_slowest": "6.6e3, 1.1e3, 1.5e2, 49"}, "hopping, in any other direction": {"prefactor": "7.3e12, 7.2e12, 7.1e12, 7.1e12 (from vibrations of 3.4, 4.1 and 5.6 THz at the site, and 2.8 and 3.9 THz across the saddle)", "r²SCAN+rVV10": "1.8e-2, 1.5e1, 3.4e4, 2.4e6", "rev-vdW-DF2": "3.2e0, 9.7e2, 6.5e5, 2.4e7", "PBEsol": "6.1e-2, 4.1e1, 6.7e4, 4.1e6", "HSE06": "1.1e-2, 1.0e1, 2.5e4, 1.9e6", "fastest_over_slowest": "2.9e2, 94, 25, 12"}}, "routes_in_r²SCAN+rVV10": {"barrier for hopping, in the easiest direction": "The route runs along the [1-10] chains. On the corrected potential the route has 4 moves, of 1.3, 2.5, 2.5 and 1.3 Å, and advances by (4.3, 0.0) Å.", "barrier for hopping, in any other direction": "The route runs across the [1-10] chains. On the corrected potential the route has 4 moves, of 3.0, 2.0, 1.3 and 1.9 Å, and advances by (0.0, 6.1) Å."}, "sites_and_saddles_in_r²SCAN+rVV10": {"lowest site": {"nearest_neighbours_A": "1 In at 2.55, 1 As at 2.61, 1 As at 2.62", "height_over_the_clean_slab's_outermost_atom_A": -0.04, "most_displaced_atom_of_the_slab": "In, by 1.27 Å, with its neighbours 1 As at 2.53, 1 Ge at 2.55 Å", "adatom's_Bader_charge_e": 0.21, "adatom's_Hirshfeld_moment_muB": 0.0, "highest_filled_and_lowest_empty_level_at_the_sampled_k_points_from_the_vacuum_eV": {"r²SCAN+rVV10": [-5.15, -3.65], "HSE06+D3(BJ)": [-5.26, -3.47]}, "atoms_around_the_adatom_A": "Ge 0.00 0.00 0.00; In -2.13 1.39 0.24; As -1.15 -0.52 -2.28; As 0.72 2.52 -0.06; In 0.89 -2.20 -2.39; In 2.99 1.46 -0.73; As 0.91 -3.43 -0.01; As 3.03 -0.59 -2.36"}, "saddle of the hop in the easiest direction": {"energy_over_the_lowest_site_eV": 0.477, "nearest_neighbours_A": "1 As at 2.55, 1 In at 2.87", "height_over_the_clean_slab's_outermost_atom_A": 1.29, "most_displaced_atom_of_the_slab": "In, by 0.81 Å", "adatom's_Bader_charge_e": 0.14, "adatom's_Hirshfeld_moment_muB": 0.05, "highest_filled_and_lowest_empty_level_at_the_sampled_k_points_from_the_vacuum_eV": {"r²SCAN+rVV10": [-4.96, -4.09], "HSE06+D3(BJ)": [-5.05, -3.89]}, "adatom's_rough_share_of_the_motion_along_the_path": 0.95, "atoms_around_the_adatom_A": "Ge 0.00 0.00 0.00; As 0.82 -1.86 -1.54; In -0.98 2.19 -1.58; In 0.92 -0.58 -3.89; As -3.40 -1.86 -1.30; In -1.37 -3.25 -2.06; As -1.21 0.90 -3.86"}, "saddle of the hop in another direction": {"energy_over_the_lowest_site_eV": 0.864, "nearest_neighbours_A": "2 As at 2.64, 1 In at 2.83", "height_over_the_clean_slab's_outermost_atom_A": 1.25, "most_displaced_atom_of_the_slab": "In, by 0.47 Å", "adatom's_Bader_charge_e": 0.16, "adatom's_Hirshfeld_moment_muB": 0.0, "highest_filled_and_lowest_empty_level_at_the_sampled_k_points_from_the_vacuum_eV": {"r²SCAN+rVV10": [-4.44, -3.82], "HSE06+D3(BJ)": [-4.45, -3.63]}, "adatom's_rough_share_of_the_motion_along_the_path": 0.59, "atoms_around_the_adatom_A": "Ge 0.00 0.00 0.00; As 2.13 -0.63 -1.42; As -2.13 -0.63 -1.42; In 0.00 -2.18 -1.81; In 0.00 3.68 -1.71; As 0.00 2.09 -3.77"}, "other site 1": {"energy_over_the_lowest_site_eV": 0.075, "nearest_neighbours_A": "1 As at 2.58, 2 In at 2.73", "height_over_the_clean_slab's_outermost_atom_A": 0.83, "most_displaced_atom_of_the_slab": "In, by 0.35 Å", "adatom's_Bader_charge_e": 0.07, "adatom's_Hirshfeld_moment_muB": 0.0, "highest_filled_and_lowest_empty_level_at_the_sampled_k_points_from_the_vacuum_eV": {"r²SCAN+rVV10": [-5.02, -4.07]}, "atoms_around_the_adatom_A": "Ge 0.00 0.00 0.00; As 0.00 2.38 -1.00; In 2.24 0.87 -1.29; In -2.24 0.87 -1.29; As 0.00 -3.63 -0.85; As -2.16 -0.88 -3.26; As 2.16 -0.88 -3.26; In 0.00 -2.40 -3.21"}, "other site 2": {"energy_over_the_lowest_site_eV": 0.085, "nearest_neighbours_A": "1 As at 2.65, 2 In at 2.87", "height_over_the_clean_slab's_outermost_atom_A": 0.62, "most_displaced_atom_of_the_slab": "In, by 0.51 Å", "adatom's_Bader_charge_e": 0.11, "adatom's_Hirshfeld_moment_muB": 0.0, "highest_filled_and_lowest_empty_level_at_the_sampled_k_points_from_the_vacuum_eV": {"r²SCAN+rVV10": [-5.04, -4.08]}, "atoms_around_the_adatom_A": "Ge 0.00 0.00 0.00; As 0.00 -2.53 -0.79; In -2.08 1.70 -1.00; In 2.08 1.70 -1.00; As 0.00 3.30 -0.62; In 0.00 -1.35 -3.23; As 2.17 0.13 -3.13; As -2.17 0.13 -3.13"}}, "clean_surface": {"band_edges_on_a_Γ_centred_2x2_mesh_from_the_vacuum_eV": {"r²SCAN+rVV10": [-5.1, -4.14], "HSE06+D3(BJ)": [-5.23, -3.97]}, "the_same_at_the_k_points_of_the_adatom's_runs,_which_can_miss_the_edges": {"r²SCAN+rVV10": [-5.4, -3.71], "HSE06+D3(BJ)": [-5.54, -3.54]}}, "free_atom": {"moment_muB": {"r²SCAN+rVV10": 2.0, "rev-vdW-DF2": 2.0, "PBEsol": 2.0, "HSE06+D3(BJ)": 2.0}}, "run_times": ["r²SCAN+rVV10 relaxation of a clean slab in our DFT code (60 atoms): 108 s on 16 vCPUs (AMD EPYC).", "search for sites and paths on the learned potential PET-MAD-S v1.6.0 (61 atoms): 473 s on 8 vCPUs (AMD EPYC).", "r²SCAN+rVV10 single points that steer the search in our DFT code, 18 runs (61 atoms): 12 to 25 s each on one H100.", "search for sites and paths on the learned potential PET-MAD-S v1.6.0, corrected to the DFT points so far, 5 runs (61 atoms): 210 to 443 s each on 8 vCPUs (AMD EPYC).", "r²SCAN+rVV10 points that settle a minimum, and its search for lower states, in our DFT code, 3 runs (61 atoms): 30 to 41 s each on one H100.", "r²SCAN+rVV10 points that settle a saddle, and its search for lower states, in our DFT code, 2 runs (61 atoms): 41 to 65 s each on one H100.", "r²SCAN+rVV10 single point of a clean slab, with the search for lower states, in our DFT code (60 atoms): 151 s on 16 vCPUs (AMD EPYC).", "r²SCAN+rVV10 states of a free atom in our DFT code (1 atoms): 199 s on 8 vCPUs (Intel Xeon).", "r²SCAN+rVV10 single point of a clean slab, for its band edges, in our DFT code (60 atoms): 16 s on one H200.", "r²SCAN+rVV10 single points for the adatom's vibrations in our DFT code, 3 runs (61 atoms): 17 to 31 s each on one H100.", "rev-vdW-DF2 relaxation of a clean slab in our DFT code, 2 runs (60 atoms): 60 to 90 s each on 16 vCPUs (AMD EPYC).", "rev-vdW-DF2 single point of a clean slab, with the search for lower states, in our DFT code (60 atoms): 99 s on 16 vCPUs (AMD EPYC).", "rev-vdW-DF2 states of a free atom in our DFT code (1 atoms): 137 s on 8 vCPUs (AMD EPYC 9755).", "rev-vdW-DF2 points that settle a minimum, and its search for lower states, in our DFT code, 3 runs (61 atoms): 27 to 51 s each on one H100.", "rev-vdW-DF2 points that settle a saddle, and its search for lower states, in our DFT code, 2 runs (61 atoms): 35 s each on one H100.", "PBEsol relaxation of a clean slab in our DFT code, 2 runs (60 atoms): 11 to 75 s each on 16 vCPUs (AMD EPYC).", "PBEsol single point of a clean slab, with the search for lower states, in our DFT code (60 atoms): 97 s on 16 vCPUs (AMD EPYC).", "PBEsol states of a free atom in our DFT code (1 atoms): 44 s on 8 vCPUs (Intel Xeon).", "PBEsol points that settle a minimum, and its search for lower states, in our DFT code, 3 runs (61 atoms): 27 to 44 s each on one H100.", "PBEsol points that settle a saddle, and its search for lower states, in our DFT code, 2 runs (61 atoms): 37 to 48 s each on one H100.", "HSE06+D3(BJ) single point of a clean slab, with the search for lower states, in our DFT code (60 atoms): 39 s on one H200.", "HSE06+D3(BJ) states of a free atom in our DFT code (1 atoms): 88 s on 8 vCPUs (AMD EPYC).", "HSE06+D3(BJ) single point of a clean slab, for its band edges, in our DFT code (60 atoms): 11 s on one H200.", "HSE06+D3(BJ) single points, with the search for lower states, in our DFT code (61 atoms): 91 s on one H100."]}